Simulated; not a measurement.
{"material": "amorphous C₃₀Si₂₇N₂₅B₁₈ at 2.286 g/cm³", "family": "covalent amorphous films", "design": {"base": "Si", "second": "C", "second_percent": 30, "third": "B", "third_percent": 18, "fourth": "N", "fourth_percent": 25, "packing": 78}, "nominal_atomic_percent": {"B": 18.0, "C": 30.0, "N": 25.0, "Si": 27.0}, "method": "One cell of this glass, which learned potentials quenched from the melt and DFT then relaxed. One cell's values scatter about the glass's. Springs hindered gas molecules from forming while it was hot, and where there is Si they also hinder any O from bonding to C or H. The density is an input. So fast a quench leaves far more dangling bonds than a real film has, and the composition may really crystallise or unmix. VASP then calculated the cells in r²SCAN+rVV10 at one k-point, without spin. A cell counts as relaxed if no force is over 0.15 eV/Å. A learned potential proposes how the ions follow a strain or a field, and directions in which it slides are pinned. That can leave one cell's modulus a fifth too high. The moduli are Voigt's averages, an upper bound. Neighbours are counted within 0.4 Å of the sum of their covalent radii but not across four-membered rings, and their means are over the atoms other than hydrogen. The mean bond length averages each kind of bond's median, and leaves out bonds to hydrogen. The formation energy is from the elements' crystals and molecules, whose runs had their own cutoff and k-meshes, with no correction. The electrons' responses are plain r²SCAN's. The spectrum is of independent electrons on a finer mesh, with the empty bands raised by HSE06's shift. The index is at 633 nm, from ε∞ in a finite field, with that spectrum's dispersion. A defect's absorption can pull a cell's index below √ε∞.", "check_against_measurements": {"summary": "Against measurements on deposited films, at their measured densities, this method's mean error, and its root-mean-square error in a change, were: Young's modulus 15% high and 31% (9 cases, and 4 with no value); index 31% high and 76% (10 cases, and 7 with no value); dielectric constant κ 4% low and 23% (13 cases, and 1 with no value). Over amorphous materials of all sorts, they were 1% high and 2% for 50 bond lengths, and 1% high and 13% for 53 coordination numbers. The index did no better than predicting no change. No formation energy or thermal conductivity was compared.", "properties": {"Young's modulus": {"bar": "missed, with an error in a change of 31%, against a bar of 22% and 143% for predicting no change", "least_change_taken_as_resolved": "37%"}, "dielectric constant κ": {"bar": "missed, with an error in a change of 23%, against a bar of 15% and 40% for predicting no change", "least_change_taken_as_resolved": "27%"}, "mean bond length": {"bar": "missed, with an error in a change of 2.7% among films, against a bar of 2% and 22% for predicting no change", "least_change_taken_as_resolved": "4%"}, "mean coordination number": {"bar": "missed, with an error in a change of 13% (15% among films), against a bar of 10% and 69% for predicting no change", "least_change_taken_as_resolved": "17%"}}, "failed": {"refractive index": "an error in a change of 76%, against a bar of 3.5% and 18% for predicting no change"}}, "atoms_in_the_cell": {"B": 18, "C": 29, "N": 24, "Si": 26}, "density_g_per_cm3": 2.286, "youngs_modulus_gpa": 181.154, "mean_coordination": 3.443, "mean_bond_length_angstrom": 1.722, "formation_energy_ev_per_atom": -0.192, "pressure_gpa": -5.788, "static_dielectric_constant": 8.318, "refractive_index": 2.334, "bulk_modulus_gpa": 105.524, "shear_modulus_gpa": 74.618, "electronic_dielectric_constant": 5.407, "hse06_gap_between_levels_at_gamma_ev": 1.169, "failures": [], "structure_from_the_learned_potential": {"cubic_cell_side_angstrom": 10.534, "positions_angstrom": {"B": [[8.709, 8.895, 5.313], [8.54, 10.494, 3.645], [9.243, 4.62, 9.846], [1.531, 3.012, 5.483], [5.03, 5.524, 5.945], [10.499, 7.714, 0.65], [1.747, 0.608, 9.621], [0.511, 5.974, 8.823], [5.019, 6.281, 4.035], [4.993, 0.397, 2.179], [3.447, 5.338, 1.848], [7.238, 7.043, 6.587], [7.627, 4.42, 3.365], [0.824, 2.996, 2.924], [9.98, 0.878, 8.211], [4.539, 6.869, 0.008], [2.276, 4.636, 7.602], [5.593, 4.78, 3.508]], "C": [[7.687, 7.586, 8.119], [6.057, 6.057, 6.923], [3.675, 4.0, 0.872], [2.537, 2.914, 0.758], [6.525, 4.435, 2.234], [2.772, 1.856, 10.084], [10.181, 2.026, 3.011], [4.638, 8.028, 9.478], [2.409, 7.204, 7.631], [0.024, 7.252, 9.639], [1.252, 7.229, 4.76], [6.038, 4.456, 6.523], [1.357, 3.432, 7.014], [10.432, 6.725, 5.038], [9.864, 4.808, 8.558], [4.679, 3.428, 3.833], [1.906, 1.597, 5.122], [1.204, 3.928, 4.242], [7.834, 7.561, 5.207], [9.343, 1.138, 3.116], [3.778, 6.715, 1.312], [3.847, 5.985, 5.083], [5.648, 5.798, 10.092], [3.962, 9.523, 7.077], [9.437, 7.629, 5.204], [1.773, 6.035, 7.991], [8.637, 5.434, 0.32], [3.617, 9.044, 5.848], [1.656, 2.923, 1.715]], "N": [[0.674, 1.339, 8.893], [7.264, 9.394, 10.305], [2.245, 0.552, 4.722], [8.56, 10.296, 5.131], [3.568, 4.162, 8.171], [4.771, 0.472, 3.702], [5.042, 0.242, 9.315], [9.889, 9.041, 0.607], [5.162, 1.585, 1.331], [7.028, 2.038, 5.297], [9.274, 1.776, 7.29], [9.538, 10.038, 8.525], [5.423, 2.945, 9.247], [5.42, 7.639, 3.483], [4.791, 1.747, 6.647], [9.111, 4.07, 5.78], [7.756, 7.209, 1.881], [0.247, 7.052, 1.938], [2.844, 8.829, 3.037], [8.962, 5.038, 3.239], [4.95, 9.614, 1.464], [7.001, 10.53, 7.457], [1.794, 9.68, 9.465], [7.883, 9.463, 2.83]], "Si": [[7.969, 0.937, 6.28], [8.225, 8.966, 1.171], [0.118, 9.108, 9.497], [5.059, 3.202, 2.016], [3.075, 4.693, 3.85], [5.942, 6.878, 8.597], [1.513, 7.656, 3.105], [5.275, 1.89, 4.836], [9.253, 6.147, 1.968], [6.902, 5.641, 0.918], [7.413, 3.764, 5.322], [10.103, 4.922, 4.608], [3.483, 9.934, 4.257], [1.914, 2.479, 8.51], [4.673, 1.658, 10.148], [8.918, 6.542, 9.067], [7.129, 7.944, 3.469], [5.01, 3.25, 7.543], [4.267, 8.182, 2.261], [5.236, 0.275, 7.57], [5.489, 9.457, 10.332], [4.521, 4.356, 9.772], [9.943, 3.458, 7.152], [3.101, 8.675, 8.546], [2.766, 7.347, 5.814], [7.873, 9.45, 8.577]]}}, "structure_relaxed_by_dft": {"cubic_cell_side_angstrom": 10.534, "positions_angstrom": {"B": [[8.71, 8.904, 5.286], [8.427, 10.501, 3.624], [9.298, 4.588, 9.903], [1.459, 3.008, 5.475], [5.171, 5.55, 5.788], [10.517, 7.708, 0.662], [1.798, 0.489, 9.422], [0.585, 5.952, 8.893], [5.035, 6.295, 4.066], [4.971, 0.42, 2.149], [3.636, 5.478, 1.884], [7.311, 6.971, 6.588], [7.641, 4.407, 3.408], [0.577, 3.044, 2.955], [9.936, 0.795, 8.181], [4.575, 6.889, 10.514], [2.331, 4.583, 7.565], [5.609, 4.803, 3.581]], "C": [[7.735, 7.525, 8.117], [6.133, 6.004, 6.905], [3.798, 4.134, 0.945], [2.549, 3.534, 1.224], [6.557, 4.436, 2.272], [2.869, 1.579, 9.625], [9.904, 2.118, 2.895], [4.672, 8.022, 9.441], [2.4, 7.158, 7.645], [0.053, 7.202, 9.681], [1.196, 7.308, 4.816], [6.055, 4.442, 6.521], [1.358, 3.392, 7.032], [10.418, 6.736, 5.102], [9.92, 4.781, 8.617], [4.736, 3.404, 3.852], [1.916, 1.62, 5.07], [0.897, 3.769, 4.323], [7.832, 7.561, 5.215], [9.103, 1.207, 3.057], [3.777, 6.822, 1.241], [3.853, 6.0, 5.148], [5.693, 5.799, 10.094], [3.955, 9.498, 7.096], [9.392, 7.62, 5.193], [1.828, 5.963, 7.997], [8.667, 5.386, 0.368], [3.593, 9.044, 5.861], [1.525, 3.21, 1.821]], "N": [[0.589, 1.21, 8.849], [7.281, 9.323, 10.289], [2.193, 0.554, 4.663], [8.556, 10.304, 5.08], [3.636, 4.239, 8.139], [4.78, 0.477, 3.692], [5.198, 0.243, 9.304], [9.894, 9.025, 0.589], [5.09, 1.609, 1.303], [7.031, 2.018, 5.285], [9.233, 1.746, 7.289], [9.513, 9.935, 8.451], [5.429, 2.951, 9.254], [5.394, 7.662, 3.463], [4.803, 1.734, 6.636], [9.044, 4.114, 5.895], [7.754, 7.181, 1.863], [0.232, 7.087, 1.976], [2.824, 8.861, 3.054], [8.952, 5.084, 3.321], [4.949, 9.644, 1.438], [7.001, 10.446, 7.393], [1.776, 9.561, 9.36], [7.863, 9.428, 2.819]], "Si": [[7.968, 0.922, 6.266], [8.236, 8.935, 1.156], [0.102, 9.058, 9.464], [5.122, 3.199, 2.034], [3.363, 4.792, 3.805], [5.964, 6.829, 8.571], [1.398, 7.833, 3.182], [5.289, 1.883, 4.846], [9.267, 6.138, 2.016], [6.912, 5.638, 0.934], [7.396, 3.751, 5.359], [10.027, 4.933, 4.72], [3.498, 9.947, 4.262], [1.836, 2.323, 8.437], [4.634, 1.634, 10.08], [8.94, 6.516, 9.145], [7.092, 7.915, 3.463], [5.016, 3.251, 7.539], [4.242, 8.227, 2.23], [5.251, 0.259, 7.561], [5.515, 9.447, 10.314], [4.543, 4.37, 9.751], [9.935, 3.428, 7.2], [3.097, 8.626, 8.564], [2.766, 7.329, 5.81], [7.866, 9.382, 8.546]]}}, "run_times": ["melt and quenches on learned NEPs in LAMMPS, and an anneal on PET-MAD-S 1.6, 6 runs (97 to 103 atoms): 4,719 to 5,438 s each on 4 vCPUs (AMD EPYC).", "r²SCAN+rVV10 relaxation in VASP, 6 runs (97 to 103 atoms): 478 to 3,373 s each on 16 vCPUs (AMD EPYC, Intel Xeon).", "r²SCAN response to a field in VASP, 2 runs (97 to 99 atoms): 1,962 to 2,216 s each on 16 vCPUs (AMD EPYC).", "r²SCAN response to a field in VASP (again, by damped steps, as the Born charges had missed their sum rule), 2 runs (97 to 99 atoms): 3,519 to 4,771 s each on 16 vCPUs (AMD EPYC).", "r²SCAN+rVV10 force constants in VASP, 2 runs (97 to 99 atoms): 340 to 974 s each on 16 vCPUs (AMD EPYC, Intel Xeon).", "r²SCAN+rVV10 elastic constants in VASP, 6 runs (97 to 103 atoms): 687 to 2,930 s each on 16 vCPUs (AMD EPYC, Intel Xeon).", "HSE06 levels in VASP, 4 runs (97 to 103 atoms): 79 to 845 s each on 16 vCPUs (AMD EPYC).", "r²SCAN optical spectrum in VASP, 4 runs (97 to 103 atoms): 217 to 500 s each on 16 vCPUs (Intel Xeon).", "r²SCAN response to a field in VASP, with no result, 2 runs: 48 to 57 s each on 16 vCPUs (Intel Xeon)."]}